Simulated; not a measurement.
{"formula": "SrZn2Sn2", "space_group": "P2_1/m", "property": "surface energy and work function", "of": {"face": "(1 0 0)", "termination": "Zn, with SrZnSn at 0.16 Å beneath it as cut"}, "method": {"name": "r²SCAN on a slab", "program": "dft", "known_error": "In our r²SCAN tests, work functions were 0.2 eV too low on average and up to 0.7 (37 faces of 16 crystals), and five elements' mean surface energies within 21% of measurement; compounds' are untested."}, "notes": ["The surface stress is rough: in our test on one face of a metal, it went from 0.8 to 1.9 N/m with the mesh and the thickness.", "The cut breaks 11.6 Sr–Sn (3.58 to 3.72 Å), 11.6 Sr–Zn (3.46 to 3.50 Å), 7.7 Zn–Sn (2.78 to 2.79 Å), 3.9 Sn–Sn (3.31 Å) and 3.9 Zn–Zn (3.04 Å) bonds per nm², for the two new faces together.", "The slab is bare and stoichiometric. A learned potential (PET-OMat) chose its cut and starting positions, from which r²SCAN relaxed it. A reconstruction may have been missed, and no other thickness was tried.", "The values leave out spin–orbit coupling."], "structure": {"cell": {"a": 4.684, "b": 4.593, "c": 11.295, "beta": 90.91}, "sites": [["Sr", "2e", 0.2346, 0.25, 0.2456], ["Zn", "2e", 0.2486, 0.25, 0.6377], ["Zn", "2e", 0.7874, 0.25, 0.9987], ["Sn", "2e", 0.2871, 0.25, 0.8697], ["Sn", "2e", 0.7458, 0.25, 0.5017]], "relaxed_in": "r²SCAN", "starting_structure": "a calculated one from the Materials Project", "slab": {"atoms": 30, "thickness_A": 14.1, "surface_cell": {"a": 4.59, "b": 11.29, "gamma": 90.0}}}, "values": {"surface_energy_J_per_m2": 0.63, "work_function_eV": 3.7, "tensile_surface_stress_averaged_over_directions_N_per_m": 1.0, "outer_atoms_move_out_from_slab_middle_A": {"Zn": -0.34}}, "ground_state": {"method": "r²SCAN", "program": "dft", "energy_above_hull_meV_per_atom": 0, "magnetic_order": "none"}, "notes_on_the_results": {"notes": ["Another cut of this face gives 0.66 J/m²."]}, "run_times": {"this_property": ["The learned potential PET-OMat, first guess at the structure, which DFT may not use (10 atoms): 7 s on 4 vCPUs (Intel Xeon).", "The learned potential PET-OMat, screening and relaxations of candidate slabs, 3 runs (at most 112 atoms): from 33 s (1 face) to 4.6 min (15 faces) on 16 vCPUs (AMD EPYC), summing to 6.3 min.", "r²SCAN relaxation in a fixed cell, 5 runs (cell with vacuum): from 14 s (10 atoms, 64 k-points, 4 steps) to 1.7 min (40 atoms, 18 k-points, 7 steps) on 16 vCPUs, summing to 5.3 min.", "r²SCAN single point, 9 runs: from 32 s (10 atoms, 144 k-points, cell with vacuum) to 2.4 min (40 atoms, 45 k-points, cell with vacuum) on 16 vCPUs (Intel Xeon), summing to 8.0 min.", "Together these used 5.2 vCPU-hours.", "These runs were for 5 cuts of its faces together."]}}